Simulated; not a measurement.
{"formula": "MnN2F4", "space_group": "C2/m", "property": "relaxed structure and formation energy", "method": {"name": "r²SCAN+U+rVV10 (U = 1.7 eV on Mn)", "program": "dft", "known_error": "On oxides and halides with a U in our tests, it missed measured formation enthalpies by 0.03 eV per atom and volumes by 2% on average; but in 131 F-rich crystals, r²SCAN+rVV10, mostly without a U, made every volume smaller than the measured one, by 6% on average. Its competing phases and elements may have used one too. Put on one zero, their energies agreed within 0.13 meV per atom in nine of ten, but about one magnetic run in fifty ended in another state."}, "notes": ["The hull is built from a list of measured and predicted phases of these elements, in the same method. Most of those were relaxed by a learned potential and then loosely by DFT, which in a few left the potential's cell as it was.", "The energies of the metals with a U, and of O₂, F₂ and Cl₂, each have a shift that is fitted to measured formation enthalpies.", "In our tests on fluorides of Cr and Co, the method favoured the metal's higher valence by about 0.2 eV per metal atom, which bears on the energy above the hull.", "A label such as F1 counts that element's sites, in the structure's order.", "The formation energy is relative to Mn's fitted energy, N₂ molecules and F₂'s fitted energy.", "In our tests on five chlorides and bromides, the gap in r²SCAN with a U was up to 1.5 eV too narrow. We have tested no fluoride, whose gap may be several eV too narrow.", "r²SCAN+U+rVV10 can choose the wrong magnetic order, or give one to a crystal that really has none."], "caution": "Some of these results are doubtful; see the notes after them.", "values": {"formation_energy_eV_per_atom": -1.664, "energy_above_hull_meV_per_atom": 75, "band_gap_eV": 1.52, "gap_is_direct": false, "least_direct_gap_eV": 1.78, "density_g_per_cm3": 2.69, "volume_Å3_per_atom": 14.02, "magnetic_order": "ferromagnetic", "kind_of_order_is_decided_in_this_method": false, "net_moment_μB_per_formula_unit": 3.0, "dimensions_of_bonding": 1, "is_polar": false, "nearest_neighbours_Å": {"N–N": 1.09, "Mn–F": 1.74}, "neighbours": {"Mn": "6 F (2 at 1.74 and 4 at 1.88 Å) [MnF₆ octahedron, angles 78 to 102°]", "N": "1 N at 1.09 Å", "F1": "1 Mn at 1.74 Å", "F2": "2 Mn at 1.88 Å (102° apart)"}, "shortest_distances_of_other_pairs_Å": {"Mn–Mn": 2.92}, "lowest_mixture_of_other_formulas": [{"formula": "MnF4", "space_group": "I4_1/a", "share_of_atoms": 0.714, "formation_energy_eV_per_atom": -2.435, "structure_is_from": "the Materials Project"}, {"formula": "N2", "share_of_atoms": 0.286}], "energy_above_that_mixture_meV_per_atom": 75}, "structure": {"cell": {"a": 9.751, "b": 2.924, "c": 8.323, "beta": 124.22}, "sites": [["Mn", "2a", 0, 0, 0], ["N", "4i", 0.4348, 0, 0.4749], ["F", "4i", 0.0894, 0, 0.8691], ["F", "4i", 0.3666, 0, 0.8513]], "relaxed_in": "r²SCAN+U+rVV10 (U = 1.7 eV on Mn)", "before_relaxation": {"source": "a calculated one from the Alexandria database", "space_group": "P-1", "cell": {"a": 3.004, "b": 5.117, "c": 7.878, "alpha": 87.59, "beta": 81.11, "gamma": 73.27}, "sites": [["Mn", "1a", 0, 0, 0], ["N", "2i", 0.4327, 0.5854, 0.5471], ["F", "2i", 0.0426, 0.7676, 0.1737], ["F", "2i", 0.3665, 0.1888, 0.1003]]}}, "notes_on_the_results": {"notes": ["DFT reaches this structure both by itself and after a learned potential has taken the relaxation's first steps. No distortion of lower symmetry was looked for, except any that an order of spins or orbitals brings, so the crystal may be unstable against one.", "Another state ties with parallel spins, which are shown by convention.", "The crystal's relaxation began in space group P-1 with 7 atoms in the primitive cell, and ended within 0.03 Å of the higher symmetry of space group C2/m.", "Through its 6 F, Mn shares edges with 2 Mn. That count leaves out N.", "The strongest bonds, judged by their lengths, form chains and separate N₂ groups, and the shortest contact between those is F–F at 2.79 Å. That joins two of one kind of part, and not parts of different kinds.", "No other structure of this formula was found to lie lower.", "The magnetic order is undecided, since the lowest states are too close to rank with confidence.", "Occupations of the d shells' natural orbitals, out of 1 for each spin, with U = 1.7 eV on Mn: Mn, majority 0.99 × 3, 0.44, 0.35 and minority 0.32, 0.24, 0.19 × 2, 0.07.", "The band gap is indirect, from the zone-boundary point k = (1, 0, −0.5) to the zone-boundary point k = (0.5, 0.5, −0.5). Both edges of the gap belong to the majority spin. The least direct gap within one spin lies at a point near k = (0.82, 0.43, 0.1). Here k is in the reciprocal axes of the conventional cell."]}, "run_times": {"relaxation_and_ground_state": ["The learned potential PET-OMat, first guess at the structure, which DFT may not use (7 atoms): 11 s on 4 vCPUs (AMD EPYC).", "r²SCAN+U+rVV10 single point, 13 runs: from 6 s (7 atoms, 72 k-points, light settings) to 14 s (7 atoms, 96 k-points, spin-polarised) on 4 vCPUs (AMD EPYC), summing to 2.0 min.", "r²SCAN+U+rVV10 single point, 14 runs (spin-polarised, light settings): from 6 s (14 atoms, 40 k-points) to 10 s (28 atoms, 21 k-points) on 16 vCPUs (AMD EPYC), summing to 1.8 min.", "r²SCAN+U+rVV10 relaxation, 10 runs (spin-polarised): from 5 s (7 atoms, 72 k-points, 2 steps) to 21 s (14 atoms, 48 k-points, 12 steps) on 16 vCPUs (AMD EPYC), summing to 2.0 min.", "r²SCAN+U+rVV10 single point with band energies, 2 runs (7 atoms, 416 k-points, spin-polarised): 10 s (bands at 74 k-points) and 15 s (bands at 315 k-points) on 16 vCPUs (AMD EPYC).", "Together these used 75 vCPU-minutes."]}}